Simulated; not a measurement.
{"formula": "LaGa3(BO3)4", "space_group": "R32", "property": "Bader charges", "method": {"name": "r²SCAN, with Bader's analysis of the density", "program": "our DFT code", "known_error": "In our tests on over 100 crystals, our DFT code's and VASP's mean charges of an element differed by 0.01 e in the median, and by about 0.3 e at most, in perchlorates, where our DFT code's match a calculation with all the electrons."}, "notes": ["A Bader charge is not an oxidation state: in a salt it's usually smaller, and in an alloy it also counts how the atoms share the space.", "Our own script averages the atoms' charges, and gives any maximum of the density on a bond between two like atoms of a non-metal or metalloid to those atoms.", "The remaining notes are on the crystal's structure and ground state.", "The gap in r²SCAN is typically 20 to 30% too narrow, by our tests."], "structure": {"cell": {"a": 9.532, "c": 7.557}, "sites": [["La", "3a", 0, 0, 0], ["Ga", "9d", 0.553, 0, 0], ["B", "3b", 0, 0, 0.5], ["B", "9e", 0.4433, 0, 0.5], ["O", "9e", 0.5891, 0, 0.5], ["O", "9e", 0.8544, 0, 0.5], ["O", "18f", 0.0289, 0.2179, 0.1903]], "relaxed_in": "r²SCAN", "starting_structure": "a calculated one from the Alexandria database"}, "values": {"mean_charges_e": {"La": 2.25, "Ga": 2.09, "B": 2.42, "O": -1.52}, "mean_basin_volumes_Å3": {"La": 17.4, "Ga": 6.9, "B": 1.5, "O": 12.8}}, "ground_state": {"method": "r²SCAN", "program": "our DFT code", "energy_above_hull_meV_per_atom": 12, "magnetic_order": "none"}, "run_times": {"this_property": ["Our DFT code, r²SCAN single point with Bader charges (20 atoms, 6×6×6 k-mesh): 29 s on 4 vCPUs (AMD EPYC)."]}}